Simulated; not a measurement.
{"formula": "Al2TeSe4", "space_group": "I4/m", "property": "surface energy and band edges", "of": {"face": "(1 1 0)", "termination": "half a plane of Te, with Se at 0.85 Å beneath it as cut"}, "method": {"name": "r²SCAN+rVV10 on a slab, with HSE06 for the band edges that are marked so", "program": "dft", "known_error": "In our tests on ten faces, ionisation energies were on average 0.4 eV off in HSE06 and 0.8 in r²SCAN, and up to 1.1 and 1.7 too low (MgO), and seven faces' affinities 0.3 and 0.4 eV off on average, and up to 0.9 and 1.2; the surface energy is untested."}, "notes": ["The band edges are the crystal's own, and leave out the face's states in the gap.", "The cut leaves half of one plane on each side, and a face that ends in a whole plane can have very different values.", "The cut breaks 5.9 Te–Se (2.83 Å) bonds per nm², for the two new faces together.", "The slab is bare and stoichiometric. A learned potential (PET-OMat) chose its cut and starting positions, from which r²SCAN+rVV10 relaxed it, with its middle held. A reconstruction may have been missed.", "The remaining notes are on the crystal's structure and ground state.", "The gap in r²SCAN+rVV10 is typically 20 to 30% too narrow, by our tests.", "With spin–orbit coupling a gap in r²SCAN+rVV10 is usually too narrow, so it needn't be nearer the real one than the gap without."], "values": {"surface_energy_J_per_m2": 0.37, "ionisation_energy_eV": 5.35, "electron_affinity_eV": 3.66, "ionisation_energy_hse06_eV": 5.66, "electron_affinity_hse06_eV": 3.46, "gap_at_face_eV": 1.39, "empty_surface_states_below_conduction_bottom_eV": 0.3, "tensile_surface_stress_averaged_over_directions_N_per_m": 0.0, "outer_atoms_move_out_from_slab_middle_A": {"Te": -0.39}}, "structure": {"cell": {"a": 7.548, "c": 6.352}, "sites": [["Al", "4d", 0, 0.5, 0.25], ["Te", "2a", 0, 0, 0], ["Se", "8h", 0.1731, 0.3332, 0]], "relaxed_in": "r²SCAN+rVV10", "starting_structure": "a calculated one, made by putting other elements into a structure from the Materials Project or the Crystallography Open Database and relaxing it with the learned potential PET-OMat", "slab": {"atoms": 56, "thickness_A": 21.3, "surface_cell": {"a": 6.35, "b": 10.67, "gamma": 90.0}}}, "ground_state": {"method": "r²SCAN+rVV10", "program": "dft", "energy_above_hull_meV_per_atom": 0, "magnetic_order": "none"}, "notes_on_the_results": {"notes": ["The values leave out spin–orbit coupling, which takes the crystal's gap from 1.69 to 1.58 eV, and can move both band edges."]}, "run_times": {"this_property": ["The learned potential PET-OMat, first guess at the structure, which DFT may not use (7 atoms): 9 s on 4 vCPUs (AMD EPYC).", "The learned potential PET-OMat, screening and relaxations of candidate slabs, 3 runs (at most 128 atoms): from 46 s (1 face) to 3.2 min (13 faces) on 16 vCPUs (Intel Xeon), summing to 4.9 min.", "r²SCAN+rVV10 relaxation in a fixed cell, 3 runs (cell with vacuum): from 43 s (28 atoms, 9 k-points, 6 steps) to 1.8 min (42 atoms, 6 k-points, 7 steps) on 4 vCPUs, summing to 4.3 min.", "r²SCAN+rVV10 relaxation in a fixed cell, 3 runs (cell with vacuum, 5 steps): from 14 s (35 atoms, 9 k-points) to 30 s (42 atoms, 9 k-points) on 16 vCPUs, summing to 64 s.", "r²SCAN+rVV10 single point, 8 runs: from 7 s (7 atoms, 80 k-points) to 2.7 min (21 atoms, 16 k-points, cell with vacuum) on 4 vCPUs, summing to 6.5 min.", "r²SCAN+rVV10 single point, 4 runs (cell with vacuum): from 9 s (42 atoms, 4 k-points) to 31 s (56 atoms, 8 k-points) on 16 vCPUs, summing to 87 s.", "r²SCAN+rVV10 single point with band energies, 3 runs (cell with vacuum): from 22 s (42 atoms, 12 k-points, bands at 16 k-points) to 85 s (56 atoms, 8 k-points, bands at 14 k-points) on 16 vCPUs, summing to 2.2 min.", "r²SCAN+rVV10 single point with band energies (7 atoms, 45 k-points, bands at 1 k-point): 7 s on 4 vCPUs (Intel Xeon).", "HSE06 single point with band energies (7 atoms, 45 k-points, bands at 5 k-points): 6 s on 16 vCPUs (AMD EPYC).", "HSE06 single point, 3 runs (4 k-points, cell with vacuum): from 12 s (21 atoms) to 41 s (42 atoms) on 16 vCPUs, summing to 85 s.", "Together these used 3.7 vCPU-hours.", "These runs were for 3 cuts of its faces together."]}}